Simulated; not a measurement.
{"formula": "C14H12CuN6NiO2", "space_group": "C2/c", "property": "refractive index and optical absorption", "method": {"name": "r²SCAN+rVV10 by independent particles, moved to HSE06's gap, without excitons, local fields, phonons or spin–orbit coupling", "program": "dft", "known_error": "In our test on pyrite, in which so large a shift was set by d levels, this method put the edge of absorption over 1 eV too high."}, "notes": ["The onsets share the error of HSE06's gap. In our tests on nine magnetic oxides of copper, HSE06's gap was always wider than the measured one, by 1.4 eV on average.", "The remaining notes are on the crystal's structure and ground state.", "r²SCAN binds monovalent Cu in oxides too weakly against divalent Cu and the metal, by about 0.1 eV for each Cu atom in our test against measurement. So it makes Cu₂O unstable against CuO and Cu, though the real one is stable.", "Without a U, the gap in r²SCAN+rVV10 of a compound with moments on an open d shell can be several times too narrow.", "r²SCAN+rVV10 can choose the wrong magnetic order, or give one to a crystal that really has none."], "caution": "Some of these results are doubtful; see the notes after them.", "values": {"refractive_index_at_long_wavelengths": 1.74, "electronic_permittivity": 3.06, "refractive_index_at_589_nm": 1.77, "refractive_index_at_589_nm_by_polarisation": {"at 27° from c": 1.53, "along b": 1.89, "at 47° from a": 1.9}, "birefringence_at_long_wavelengths": 0.343, "birefringence_at_589_nm": 0.365, "abbe_number": 33, "onset_of_direct_absorption_at_1_per_μm_eV": 4.73, "onset_above_band_gap_eV": 0.89, "onset_of_direct_absorption_at_10_per_μm_eV": 4.96, "direct_absorption_at_589_nm_per_μm": 0, "efficiency_of_an_ideal_solar_cell_0.5_μm_thick_by_direct_absorption_percent": 0.0}, "structure": {"cell": {"a": 14.635, "b": 14.779, "c": 7.195, "beta": 109.42}, "sites": [["Cu", "4c", 0.25, 0.25, 0], ["Ni", "4e", 0, 0.5166, 0.25], ["C", "8f", 0.0239, 0.1261, 0.5244], ["C", "8f", 0.0352, 0.0331, 0.5598], ["C", "8f", 0.0897, 0.1856, 0.6468], ["C", "8f", 0.0891, 0.3949, 0.8588], ["C", "8f", 0.0918, 0.4294, 0.3581], ["C", "8f", 0.1167, 0.0055, 0.7148], ["C", "8f", 0.1781, 0.0692, 0.8325], ["O", "8f", 0.1928, 0.2036, 0.2656], ["N", "8f", 0.1453, 0.3379, 0.9222], ["N", "8f", 0.1516, 0.3753, 0.4242], ["N", "8f", 0.1645, 0.1585, 0.8027], ["H", "8f", 0.0366, 0.154, 0.0934], ["H", "8f", 0.0817, 0.2577, 0.6213], ["H", "8f", 0.1328, 0.0653, 0.2491], ["H", "8f", 0.177, 0.2611, 0.3141], ["H", "8f", 0.2395, 0.0483, 0.9565], ["H", "8f", 0.2461, 0.1781, 0.3744]], "relaxed_in": "r²SCAN+rVV10", "starting_structure": "a measured one from the Crystallography Open Database"}, "ground_state": {"method": "r²SCAN+rVV10", "program": "dft", "energy_above_hull_meV_per_atom": 246, "magnetic_order": "ferromagnetic", "kind_of_order_is_decided_in_this_method": false}, "notes_on_the_results": {"notes": ["The shift to HSE06's gap, of 2.32 eV, is probably set by d or f levels. It would then be false for the other transitions, and this spectrum far from the real one.", "Every transition is moved up by 2.32 eV, which makes the least direct gap 3.86 eV, as in HSE06. The band gap in HSE06 is 3.84 eV, and without phonons nothing is absorbed between the two.", "The transition across r²SCAN+rVV10's least direct gap, at Γ, is forbidden or nearly so: its Kane energy 2|p|²/m is under 0.01 eV. The first transition at that point whose mean Kane energy is 1 eV or more lies 1.11 eV higher.", "Direct absorption that is under 1 per μm, but can still matter in a thick piece, begins at the least direct gap of 3.86 eV.", "The polarisations' onsets lie close together: their spread, from where one reaches 1 per μm to where all do, is 0.05 eV.", "Up to 11 eV, the mean ε₂, smoothed by 0.1 eV, has 5 peaks, of which the lowest in energy and the most prominent are 0.53 at 5.0 eV, 4.9 at 6.0 eV, 2.9 at 8.4 eV and 3.4 at 9.6 eV.", "The mean indices, the absorption, its onsets and the efficiency are from n and k averaged over the three principal polarisations, whose permittivities are the eigenvalues of the complex tensor. The electronic permittivity is the mean of those eigenvalues in the static limit, and so needn't be the mean index squared.", "The shift exceeds the gap that it corrects, so the strength of the absorption near the edge is uncertain. Where that absorption is strong, the index is uncertain too, even at long wavelengths. In a magnet one shift for all transitions is crude, and those within an ion's own shell, which colour many such crystals, are missing.", "If this gap lies between the filled and the empty d levels of Ni, HSE06 may overstate it, since in pyrite it sets such levels over 1 eV farther apart than GW does (Zhang and Jiang, 2021, Front. Chem. 9, 747972). The onsets would then be too high, and the index too low.", "The remaining notes are on the crystal's structure and ground state.", "Its volume ends 5% smaller than in the measured structure from which it began.", "The magnetic order is undecided, since the lowest states are too close to rank with confidence."]}, "run_times": {"this_property": ["HSE06 single point with band energies (72 atoms, 12 k-points, bands at 4 k-points, spin-polarised): 80 s on 32 vCPUs (AMD EPYC).", "r²SCAN+rVV10 single point with independent-particle optics (72 atoms, 72 k-points, 36-point k-mesh for the optics, 334 bands, k·p interpolation between the k-points, spin-polarised): 2.9 min on 16 vCPUs (AMD EPYC).", "r²SCAN+rVV10 single point with independent-particle optics (72 atoms, 72 k-points, 1 k-point for the optics, 104 empty bands, spin-polarised): 2.4 min on 16 vCPUs (AMD EPYC).", "Together these used 2.1 vCPU-hours."]}}